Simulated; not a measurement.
{"formula": "Pd4AuAs", "space_group": "C2/m", "property": "orbital make-up of the electronic states", "method": {"name": "r²SCAN, with Löwdin's projections of the states", "program": "our DFT code", "known_error": "In our tests on 61 crystals, our DFT code and VASP agreed within 0.05 eV on a centre and 1 point on a share nine times in ten, but another choice of orbitals often changes a share by 10 to 60% of itself, and typically moves a centre by 0.1 eV, or by 0.3 for an early metal's d and 0.7 for a metal's p."}, "notes": ["Our DFT code projects the states on free atoms' orbitals, made orthogonal by Löwdin's method, and our own script averages over energy, so counts and shares are approximate.", "A shell's centre is the mean energy of the middle 80% of its filled states, over all its element's atoms, and its marks are the means around their 10% and 90% points. Its count includes its share of the bonds, so a formally empty shell has one too.", "Energies are from the Fermi level, and states are counted down to −12 eV, or −17 for As 4s and As 4p. A shell may have gaps between its marks, so its centre is a mean and needn't be a level. Weight in a distant band can pull a mark far out, and the centre too.", "Densities of states are of both spins, and are converged to about 5%, except beside narrow peaks and in dips. Those at the Fermi level are averaged over about 0.1 eV, so beside a steep edge they take in its tail.", "The rest of the states lies in shells that aren't named, such as most elements' outer s, or in no orbital, as between the atoms. Most metals' empty p shells aren't projected on, so their neighbours' counts and shares take in part of that weight.", "These states are calculated without spin–orbit coupling, which would split Au 5d."], "structure": {"cell": {"a": 5.712, "b": 7.745, "c": 8.66, "beta": 100.84}, "sites": [["Pd", "4g", 0, 0.1841, 0], ["Pd", "4i", 0.2536, 0, 0.5099], ["Pd", "8j", 0.0461, 0.2466, 0.675], ["Au", "4i", 0.3513, 0, 0.8512], ["As", "4i", 0.1958, 0, 0.226]], "relaxed_in": "r²SCAN", "starting_structure": "a calculated one, made by putting other elements into a structure from the Materials Project or the Crystallography Open Database and relaxing it with the learned potential PET-OMat"}, "values": {"filled_shells": {"Pd 4d": {"electrons_per_atom": 9.3, "centre_eV": -2.76, "lower_mark_eV": -5.0, "upper_mark_eV": -1.0}, "Au 5d": {"electrons_per_atom": 9.7, "centre_eV": -4.25, "lower_mark_eV": -5.8, "upper_mark_eV": -1.9}, "As 4s": {"electrons_per_atom": 1.6, "centre_eV": -12.01, "lower_mark_eV": -12.9, "upper_mark_eV": -3.4}, "As 4p": {"electrons_per_atom": 3.3, "centre_eV": -5.15, "lower_mark_eV": -6.8, "upper_mark_eV": -1.3}}, "states_at_the_fermi_level_per_eV_per_atom": 0.38, "mean_states_per_eV_per_atom_in_ranges_from_the_fermi_level": {"−1.5 to 0 eV": 1.02, "−0.3 to 0 eV": 0.4, "0 to 0.3 eV": 0.42, "0 to 1.5 eV": 0.37}, "shares_at_the_fermi_level_percent": {"Pd 4d": 57, "As 4p": 18, "Au 5d": 4, "As 4s": 3, "the rest": 19}, "states_at_the_fermi_level_per_eV_per_atom_of_its_element": {"Pd 4d": 0.32, "Au 5d": 0.096, "As 4s": 0.071, "As 4p": 0.4}}, "ground_state": {"method": "r²SCAN", "program": "our DFT code", "energy_above_hull_meV_per_atom": 39, "magnetic_order": "none"}, "notes_on_the_results": {"notes": ["Within 1.5 eV of the Fermi level the density of states, per eV and atom and averaged over about 0.1 eV, is highest (1.69) at −1.45 eV. Within 1.5 eV of the Fermi level it is lowest (0.23) at the upper end of that range."]}, "run_times": {"this_property": ["Our DFT code, r²SCAN single point with density of states (12 atoms, 256 k-points, 1,800-point k-mesh for the density of states): 47 s on 16 vCPUs (AMD EPYC)."]}}